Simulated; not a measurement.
{"formula": "AlWO4", "space_group": "Cmmm", "property": "lattice thermal conductivity", "of": {"temperature_K": 600}, "method": {"name": "the phonons' Boltzmann equation with three-phonon, four-phonon and isotope scattering but none by spins, and wave-like tunnelling between branches, on forces from r²SCAN+U", "program": "The DFT code, phono3py 4.13 and FourPhonon 1.3, with our own scripts for the force constants", "known_error": "In our test of r²SCAN near 300 K on 7 crystals with such strongly damped phonons, it was typically a factor of 1.4 from the measured value, and mostly too low. None of those was a metal or a magnet, or held hydrogen."}, "notes": ["The conductivity is a mean over directions, for the perfect lattice as it is at 0 K, whether or not that survives to this temperature.", "The force constants were fitted to the forces in 76 randomly displaced supercells, with Born charges found by perturbation theory with PBEsol+U, on the crystal as relaxed in that.", "The strongest bonds set the cubic forces' share, which says little of a loosely held atom.", "The carriers' medians are weighted by the heat that each mode carries, and that of the free path needn't be the product of the other two. These medians follow whichever modes still carry the heat, so more scattering can raise them.", "Branches are counted from the lowest at each wavevector.", "The phonons' mesh has 2,142 wavevectors, and a listed mode's share of the heat is that of all its equivalent wavevectors together. The modes nearest Γ also stand for the longer waves that the mesh misses, so their shares, and those of the lowest frequencies, depend on the mesh.", "Tunnelling between branches is in the conductivity, and is left out of the shares of the heat and of the medians. Tunnelling isn't calculated again for any figure in grains, with one isotope or without four-phonon scattering.", "The grains' walls are taken to scatter every phonon.", "The heat capacity and the diffusivity too are the vibrations' alone.", "Wavevectors q are in the reciprocal axes of the conventional cell.", "The values leave out spin–orbit coupling.", "The remaining notes are on the crystal's structure and ground state.", "A measured crystal that otherwise matches it is reported with a distortion to a lower symmetry, which the calculated one lacks.", "The gap in r²SCAN+U may be too narrow, but a U on Mo or W can also open a gap in a crystal that is really a metal.", "The magnetic orders were compared without spin–orbit coupling, which is strong on W, and can change which is lowest.", "r²SCAN+U can choose the wrong magnetic order, or give one to a crystal that really has none.", "A U can give moments to a compound with one d electron that really has none, as it does the metal SrVO₃, and VO₂, whose ions really pair."], "caution": "Some of these results are doubtful; see the notes after them.", "structure": {"cell": {"a": 6.304, "b": 6.469, "c": 2.96}, "sites": [["Al", "2a", 0, 0, 0], ["W", "2c", 0.5, 0, 0.5], ["O", "4h", 0.1973, 0, 0.5], ["O", "4i", 0, 0.2906, 0]], "relaxed_in": "r²SCAN+U (U = 3 eV on W)", "starting_structure": "a calculated one from the Materials Project"}, "values": {"conductivity_W_per_m_K": 9.5, "conductivity_by_axis_W_per_m_K": null, "isotopically_pure_conductivity_W_per_m_K": 9.5, "conductivity_in_100_nm_grains_W_per_m_K": 7.6, "lattice_thermal_diffusivity_mm2_per_s": 2.6, "isochoric_heat_capacity_MJ_per_m3_K": 3.71, "heat_carriers": {"median_free_path_nm": 22, "median_speed_km_per_s": 4.0, "median_lifetime_ps": 5.0, "percent_of_heat_capacity_that_carries_half_the_heat": 0.95}, "frequency_below_which_heat_is_carried_cm-1": {"50%": 102, "90%": 347}, "percent_of_heat_by_frequency_cm-1": {"0 to 50": 19, "50 to 100": 30, "100 to 150": 22, "150 to 200": 3, "200 to 250": 5, "250 to 300": 7, "300 to 350": 4, "350 to 400": 3, "400 to 450": 2, "over 450": 5}, "percent_of_heat_by_branch": {"1": 20, "2": 31, "3": 22, "4": 6, "5": 6, "6": 4, "7 to 18": 11}, "modes_that_carry_the_most_heat": [{"branch": 1, "at": "q = (1/9, 0, 0)", "equivalent_wavevectors": 2, "frequency_cm-1": 20, "speed_km_per_s": 3.3, "lifetime_ps": 340, "percent_of_heat": 4.4}, {"branch": 3, "at": "q = (1/9, 1/7, 0)", "equivalent_wavevectors": 4, "frequency_cm-1": 65, "speed_km_per_s": 6.7, "lifetime_ps": 27, "percent_of_heat": 2.9}, {"branch": 1, "at": "q = (0, 1/7, 0)", "equivalent_wavevectors": 2, "frequency_cm-1": 24, "speed_km_per_s": 3.2, "lifetime_ps": 170, "percent_of_heat": 2.8}, {"branch": 1, "at": "q = (1/9, 0, 1/17)", "equivalent_wavevectors": 4, "frequency_cm-1": 37, "speed_km_per_s": 4.3, "lifetime_ps": 55, "percent_of_heat": 2.3}, {"branch": 2, "at": "q = (0, 0, 1/17)", "equivalent_wavevectors": 2, "frequency_cm-1": 32, "speed_km_per_s": 4.7, "lifetime_ps": 68, "percent_of_heat": 2.1}, {"branch": 3, "at": "q = (1/9, 0, 0)", "equivalent_wavevectors": 2, "frequency_cm-1": 53, "speed_km_per_s": 8.8, "lifetime_ps": 21, "percent_of_heat": 1.9}, {"branch": 3, "at": "q = (1/9, 1/7, 1/17)", "equivalent_wavevectors": 8, "frequency_cm-1": 83, "speed_km_per_s": 6.5, "lifetime_ps": 9.9, "percent_of_heat": 1.8}, {"branch": 2, "at": "q = (0, 1/7, 0)", "equivalent_wavevectors": 2, "frequency_cm-1": 34, "speed_km_per_s": 4.3, "lifetime_ps": 58, "percent_of_heat": 1.7}], "heat_capacity_weighted_anharmonic_linewidth_percent_of_frequency": 5.4, "cubic_forces_at_classical_thermal_displacements_percent_of_harmonic": 19, "four_phonon_percent_of_heat_carrying_phonons_scattering": 9, "tunnelling_percent_of_conductivity": 7}, "ground_state": {"method": "r²SCAN+U", "program": "dft", "energy_above_hull_meV_per_atom": 7, "magnetic_order": "antiferromagnetic"}, "notes_on_the_results": {"notes": ["The values by direction aren't settled, since the mesh of phonons is too coarse for them.", "The forces are those of the antiferromagnetic state that was calculated, at 0 K. Its spins or orbitals then have less symmetry than the crystal, so the fit averages the force constants over their domains, and misses the harmonic forces by 1.6%. Heat that the spins carry is left out, and so is their scattering of phonons. That scattering would lower the lattice's part, above all where the spins are disordered. In our test at 300 K, MnF₂, MnO and MnTe, and NiO and Fe₂O₃ with a U, came out at 0.7 to 1.4 times their measured conductivities, but Cr₂O₃ at 3.4 times.", "The conductivity would be 7% higher without four-phonon scattering, and 3% lower in the relaxation-time approximation.", "Our own correction for the longest sound waves, which phono3py's mesh samples poorly, gives 11% of the conductivity.", "At 600 K its phonons are strongly damped. Heat then also shifts their frequencies, which is left out, and can change the value by a third or more.", "A separate calculation of its harmonic spectrum, by frozen waves, found no imaginary mode at its own wavevectors.", "The remaining notes are on the crystal's structure and ground state.", "The crystal lies 7 meV per atom above another structure of this formula, a measured one (COD 1544388) in space group C2/m.", "A U works against bonds between atoms of Mo or W, and favours moments in their place: in our tests with r²SCAN, it removed the pairs of MoO₂'s measured structure, and took the real La₂Mo₂O₇ from 9 to 67 meV per atom above the hull. Here such atoms have moments and lie near enough to bond, so those moments, the structure and any gap may be false, and the crystal may seem more stable than it is."]}, "run_times": {"this_property": ["Drawing of randomly displaced supercells: 2 s on 4 vCPUs (AMD EPYC).", "r²SCAN+U single point, 66 runs (spin-polarised): from 11 s (48 atoms, 2×2×2 k-mesh) to 99 s (60 atoms, 2×2×2 k-mesh) on 16 vCPUs, summing to 21 min.", "r²SCAN+U single point, 14 runs (spin-polarised): from 16 s (36 atoms, 6 k-points) to 26 s (36 atoms, 9 k-points) on 4 vCPUs (AMD EPYC), summing to 4.9 min.", "PBEsol+U single point, 5 runs (12 atoms, spin-polarised): from 6 s (72 k-points) to 15 s (288 k-points) on 4 vCPUs (AMD EPYC), summing to 40 s.", "PBEsol+U search for the lowest filling of the orbitals, 2 runs (12 atoms, 36 k-points, spin-polarised, light settings): 3 to 20 s each on 4 vCPUs (AMD EPYC).", "PBEsol+U relaxation (12 atoms, 72 k-points, spin-polarised, 6 steps): 13 s on 4 vCPUs (AMD EPYC).", "PBEsol+U single point with band energies, 2 runs (12 atoms, 288 k-points, spin-polarised): 6 s (bands at 37 k-points) and 10 s (bands at 141 k-points) on 16 vCPUs (AMD EPYC).", "PBEsol+U single point with band energies (12 atoms, 288 k-points, bands at 15 k-points, spin-polarised): 14 s on 4 vCPUs (AMD EPYC).", "PBEsol+U DFPT permittivity and Born charges with their ground state (12 atoms, 120 k-points, spin-polarised): 56 s on 16 vCPUs (AMD EPYC).", "phono3py and FourPhonon, phonon Boltzmann transport with three-phonon scattering and randomly sampled four-phonon processes, after a fit of force constants to given forces (6 atoms, 2,142 three-phonon q-points): 3.7 min on 16 vCPUs (Intel Xeon).", "Together these used 7.4 vCPU-hours."]}}